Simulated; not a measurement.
{"formula": "Ag2ReF7", "space_group": "C2/c", "property": "a calculation that gave no result", "of": {"calculation": "magnetocrystalline anisotropy", "settings": {"functional": "r2SCAN", "self-consistent": false}}, "method": {"name": "magnetocrystalline anisotropy, for the crystal as relaxed in r²SCAN", "program": "dft"}, "notes": ["The remaining notes are on the crystal's structure and ground state.", "With spin–orbit coupling a gap in r²SCAN is usually too narrow, so it needn't be nearer the real one than the gap without.", "The magnetic orders were compared without spin–orbit coupling, which is strong on Re, and can change which is lowest.", "r²SCAN can choose the wrong magnetic order, or give one to a crystal that really has none."], "caution": "The crystal's structure or ground state is in some doubt; see the notes after the results.", "structure": {"cell": {"a": 12.986, "b": 6.303, "c": 8.854, "beta": 129.51}, "sites": [["Ag", "8f", 0.1883, 0.0696, 0.2729], ["Re", "4e", 0, 0.6118, 0.25], ["F", "4e", 0, 0.9209, 0.25], ["F", "8f", 0.0884, 0.3451, 0.0258], ["F", "8f", 0.1157, 0.3633, 0.3744], ["F", "8f", 0.161, 0.3137, 0.7885]], "relaxed_in": "r²SCAN", "starting_structure": "a calculated one from the Alexandria database"}, "ground_state": {"method": "r²SCAN", "program": "dft", "energy_above_hull_meV_per_atom": 4, "magnetic_order": "antiferromagnetic"}, "notes_on_the_results": {"notes": ["The anisotropy is not settled, since second variation couldn't be solved, and self-consistent runs alone aren't made for an order of so low a symmetry. The finest k-mesh has 36 points, with a smearing of 0.05 eV.", "The remaining notes are on the crystal's structure and ground state.", "Without a U, the gap in r²SCAN of a compound with moments on an open d shell can be several times too narrow."]}, "run_times": {"this_calculation": ["r²SCAN single point with force-theorem magnetic anisotropy, stopped by an error (20 atoms, 36 k-points, spin-polarised): 58 s on 16 vCPUs (Intel Xeon).", "r²SCAN single point (20 atoms, 36 k-points, spin-polarised): 76 s on 4 vCPUs (Intel Xeon).", "pymatgen, Ewald sums of magnetic dipoles: 1 s on 4 vCPUs (AMD EPYC).", "Together these used 21 vCPU-minutes."]}}